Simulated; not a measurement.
{"series": "Responses to fields and strains: Al0.67Sc0.33N with 3n Ge on cation sites and n cation vacancies, in a cell of 48 formula units, stress-free", "what_changes": "the number n", "about": "These values are gathered from the members' own records, and the series may have further members that aren't given here. A pair of members is compared in the methods that have both. The methods disagree on it if two put it in opposite orders, each by more than any stated margin, and it's otherwise too close to tell if one is within that margin. Signs are counted likewise. A percentage is null where the mean size is within the margin. Agreement between methods doesn't show that they're right.", "quantities": [{"quantity": "the wurtzite phase's static permittivity along c", "methods_and_checks": ["DFT, for one domain at 0 K, from structures that the learned potential PET-MAD proposed. Each functional has its own relaxations. Against measurements, the static permittivity of stress-free cells in r²SCAN+rVV10 had errors of −35 to +15% (9 values) in AlN and its alloys."], "members": [{"member": "n = 0 (Al32Sc16N48)", "r²SCAN+rVV10": 12.93, "r²SCAN": 12.89, "PBEsol": 13.91, "LDA": 13.76, "HSE06": 12.78}, {"member": "n = 1 (Al28Sc16Ge3N48)", "r²SCAN+rVV10": 13.43, "r²SCAN": 13.4, "PBEsol": 14.46, "LDA": 14.26, "HSE06": 13.16}, {"member": "n = 2 (Al24Sc16Ge6N48)", "r²SCAN+rVV10": 13.16, "r²SCAN": 13.12, "PBEsol": 14.11, "LDA": 13.91, "HSE06": 12.81}, {"member": "n = 3 (Al20Sc16Ge9N48)", "r²SCAN+rVV10": 15.62, "r²SCAN": 15.78, "PBEsol": 16.92, "LDA": 16.45, "HSE06": 15.4}], "agreement": {"margin": 0.05, "all methods": {"on_each_member's_sign": {"agree": 4, "disagree": 0}, "on_each_pair's_order": {"agree": 5, "disagree": 0, "too_close_to_tell": 1}}, "r²SCAN against r²SCAN+rVV10": {"on_each_member's_sign": {"agree": 4, "disagree": 0}, "on_each_pair's_order": {"agree": 6, "disagree": 0}, "mean_difference": 0.0125, "mean_absolute_difference_as_percent_of_the_mean_size": 0.5, "mean_absolute_difference_in_changes_between_members_as_percent_of_their_mean_size": 7.3}, "PBEsol against r²SCAN+rVV10": {"on_each_member's_sign": {"agree": 4, "disagree": 0}, "on_each_pair's_order": {"agree": 6, "disagree": 0}, "mean_difference": 1.07, "mean_absolute_difference_as_percent_of_the_mean_size": 7.7, "mean_absolute_difference_in_changes_between_members_as_percent_of_their_mean_size": 13.2}, "LDA against r²SCAN+rVV10": {"on_each_member's_sign": {"agree": 4, "disagree": 0}, "on_each_pair's_order": {"agree": 6, "disagree": 0}, "mean_difference": 0.81, "mean_absolute_difference_as_percent_of_the_mean_size": 5.9, "mean_absolute_difference_in_changes_between_members_as_percent_of_their_mean_size": 2.9}, "HSE06 against r²SCAN+rVV10": {"on_each_member's_sign": {"agree": 4, "disagree": 0}, "on_each_pair's_order": {"agree": 5, "disagree": 0, "too_close_to_tell": 1}, "mean_difference": -0.247, "mean_absolute_difference_as_percent_of_the_mean_size": 1.8, "mean_absolute_difference_in_changes_between_members_as_percent_of_their_mean_size": 7.8}}}, {"quantity": "the wurtzite phase's e33, in C/m²", "methods_and_checks": ["DFT, for one domain at 0 K, from structures that the learned potential PET-MAD proposed. Each functional has its own relaxations. Against measurements, the constants e of stress-free cells in r²SCAN+rVV10 had errors of −13 to +24% (14 values) in AlN and its alloys."], "members": [{"member": "n = 0 (Al32Sc16N48)", "r²SCAN+rVV10": 2.52, "r²SCAN": 2.41, "PBEsol": 2.69, "LDA": 2.85, "HSE06": 2.53}, {"member": "n = 1 (Al28Sc16Ge3N48)", "r²SCAN+rVV10": 2.52, "r²SCAN": 2.44, "PBEsol": 2.69, "LDA": 2.81, "HSE06": 2.53}, {"member": "n = 2 (Al24Sc16Ge6N48)", "r²SCAN+rVV10": 2.28, "r²SCAN": 2.2, "PBEsol": 2.41, "LDA": 2.53, "HSE06": 2.27}, {"member": "n = 3 (Al20Sc16Ge9N48)", "r²SCAN+rVV10": 2.5, "r²SCAN": 2.48, "PBEsol": 2.65, "LDA": 2.69, "HSE06": 2.56}], "agreement": {"margin": 0.015, "all methods": {"on_each_member's_sign": {"agree": 4, "disagree": 0}, "on_each_pair's_order": {"agree": 3, "disagree": 3}}, "r²SCAN against r²SCAN+rVV10": {"on_each_member's_sign": {"agree": 4, "disagree": 0}, "on_each_pair's_order": {"agree": 3, "disagree": 2, "too_close_to_tell": 1}, "mean_difference": -0.0725, "mean_absolute_difference_as_percent_of_the_mean_size": 3.0, "mean_absolute_difference_in_changes_between_members_as_percent_of_their_mean_size": 36.5}, "PBEsol against r²SCAN+rVV10": {"on_each_member's_sign": {"agree": 4, "disagree": 0}, "on_each_pair's_order": {"agree": 5, "disagree": 0, "too_close_to_tell": 1}, "mean_difference": 0.155, "mean_absolute_difference_as_percent_of_the_mean_size": 6.3, "mean_absolute_difference_in_changes_between_members_as_percent_of_their_mean_size": 18.9}, "LDA against r²SCAN+rVV10": {"on_each_member's_sign": {"agree": 4, "disagree": 0}, "on_each_pair's_order": {"agree": 5, "disagree": 0, "too_close_to_tell": 1}, "mean_difference": 0.265, "mean_absolute_difference_as_percent_of_the_mean_size": 10.8, "mean_absolute_difference_in_changes_between_members_as_percent_of_their_mean_size": 62.2}, "HSE06 against r²SCAN+rVV10": {"on_each_member's_sign": {"agree": 4, "disagree": 0}, "on_each_pair's_order": {"agree": 3, "disagree": 2, "too_close_to_tell": 1}, "mean_difference": 0.0175, "mean_absolute_difference_as_percent_of_the_mean_size": 0.9, "mean_absolute_difference_in_changes_between_members_as_percent_of_their_mean_size": 28.4}}}, {"quantity": "the wurtzite phase's d33 with its plane clamped, in pm/V", "methods_and_checks": ["DFT, for one domain at 0 K, from structures that the learned potential PET-MAD proposed. Each functional has its own relaxations. Against measurements, the constants d of stress-free cells in r²SCAN+rVV10 had errors of −22 to +28% (9 values) in AlN and its alloys."], "members": [{"member": "n = 0 (Al32Sc16N48)", "r²SCAN+rVV10": 12.06, "r²SCAN": 11.32, "PBEsol": 14.52, "LDA": 15.29, "HSE06": 12.17}, {"member": "n = 1 (Al28Sc16Ge3N48)", "r²SCAN+rVV10": 12.47, "r²SCAN": 11.97, "PBEsol": 15.04, "LDA": 15.23, "HSE06": 12.66}, {"member": "n = 2 (Al24Sc16Ge6N48)", "r²SCAN+rVV10": 10.88, "r²SCAN": 10.45, "PBEsol": 13.01, "LDA": 13.23, "HSE06": 10.9}, {"member": "n = 3 (Al20Sc16Ge9N48)", "r²SCAN+rVV10": 12.77, "r²SCAN": 13.06, "PBEsol": 15.17, "LDA": 14.3, "HSE06": 13.72}], "agreement": {"margin": 0.05, "all methods": {"on_each_member's_sign": {"agree": 4, "disagree": 0}, "on_each_pair's_order": {"agree": 3, "disagree": 3}}, "r²SCAN against r²SCAN+rVV10": {"on_each_member's_sign": {"agree": 4, "disagree": 0}, "on_each_pair's_order": {"agree": 6, "disagree": 0}, "mean_difference": -0.345, "mean_absolute_difference_as_percent_of_the_mean_size": 4.1, "mean_absolute_difference_in_changes_between_members_as_percent_of_their_mean_size": 52.0}, "PBEsol against r²SCAN+rVV10": {"on_each_member's_sign": {"agree": 4, "disagree": 0}, "on_each_pair's_order": {"agree": 6, "disagree": 0}, "mean_difference": 2.39, "mean_absolute_difference_as_percent_of_the_mean_size": 19.8, "mean_absolute_difference_in_changes_between_members_as_percent_of_their_mean_size": 22.7}, "LDA against r²SCAN+rVV10": {"on_each_member's_sign": {"agree": 4, "disagree": 0}, "on_each_pair's_order": {"agree": 3, "disagree": 3}, "mean_difference": 2.47, "mean_absolute_difference_as_percent_of_the_mean_size": 20.5, "mean_absolute_difference_in_changes_between_members_as_percent_of_their_mean_size": 90.6}, "HSE06 against r²SCAN+rVV10": {"on_each_member's_sign": {"agree": 4, "disagree": 0}, "on_each_pair's_order": {"agree": 6, "disagree": 0}, "mean_difference": 0.317, "mean_absolute_difference_as_percent_of_the_mean_size": 2.6, "mean_absolute_difference_in_changes_between_members_as_percent_of_their_mean_size": 47.2}}}, {"quantity": "the wurtzite phase's thickness coupling kt², in %", "methods_and_checks": ["DFT, for one domain at 0 K, from structures that the learned potential PET-MAD proposed. Each functional has its own relaxations. Against measurements, the coupling of stress-free cells in r²SCAN+rVV10 had errors of −4 to +94% (7 values) in AlN and its alloys."], "members": [{"member": "n = 0 (Al32Sc16N48)", "r²SCAN+rVV10": 21.0, "r²SCAN": 19.3, "PBEsol": 24.0, "LDA": 26.4, "HSE06": 21.4}, {"member": "n = 1 (Al28Sc16Ge3N48)", "r²SCAN+rVV10": 20.9, "r²SCAN": 19.7, "PBEsol": 24.0, "LDA": 25.3, "HSE06": 21.6}, {"member": "n = 2 (Al24Sc16Ge6N48)", "r²SCAN+rVV10": 17.5, "r²SCAN": 16.5, "PBEsol": 20.1, "LDA": 21.4, "HSE06": 17.9}, {"member": "n = 3 (Al20Sc16Ge9N48)", "r²SCAN+rVV10": 18.8, "r²SCAN": 18.8, "PBEsol": 21.2, "LDA": 20.9, "HSE06": 20.5}], "agreement": {"margin": 0.15, "all methods": {"on_each_member's_sign": {"agree": 4, "disagree": 0}, "on_each_pair's_order": {"agree": 4, "disagree": 2}}, "r²SCAN against r²SCAN+rVV10": {"on_each_member's_sign": {"agree": 4, "disagree": 0}, "on_each_pair's_order": {"agree": 5, "disagree": 0, "too_close_to_tell": 1}, "mean_difference": -0.975, "mean_absolute_difference_as_percent_of_the_mean_size": 5.0, "mean_absolute_difference_in_changes_between_members_as_percent_of_their_mean_size": 42.1}, "PBEsol against r²SCAN+rVV10": {"on_each_member's_sign": {"agree": 4, "disagree": 0}, "on_each_pair's_order": {"agree": 5, "disagree": 0, "too_close_to_tell": 1}, "mean_difference": 2.78, "mean_absolute_difference_as_percent_of_the_mean_size": 14.2, "mean_absolute_difference_in_changes_between_members_as_percent_of_their_mean_size": 19.8}, "LDA against r²SCAN+rVV10": {"on_each_member's_sign": {"agree": 4, "disagree": 0}, "on_each_pair's_order": {"agree": 4, "disagree": 1, "too_close_to_tell": 1}, "mean_difference": 3.95, "mean_absolute_difference_as_percent_of_the_mean_size": 20.2, "mean_absolute_difference_in_changes_between_members_as_percent_of_their_mean_size": 82.5}, "HSE06 against r²SCAN+rVV10": {"on_each_member's_sign": {"agree": 4, "disagree": 0}, "on_each_pair's_order": {"agree": 5, "disagree": 0, "too_close_to_tell": 1}, "mean_difference": 0.8, "mean_absolute_difference_as_percent_of_the_mean_size": 4.1, "mean_absolute_difference_in_changes_between_members_as_percent_of_their_mean_size": 33.3}}}, {"quantity": "the wurtzite phase's C33, in GPa", "methods_and_checks": ["DFT, for one domain at 0 K, from structures that the learned potential PET-MAD proposed. Each functional has its own relaxations. Against measurements, the stiffness of stress-free cells in r²SCAN+rVV10 had errors of −16 to +14% (19 values) in AlN and its alloys."], "members": [{"member": "n = 0 (Al32Sc16N48)", "r²SCAN+rVV10": 209.0, "r²SCAN": 213.0, "PBEsol": 185.0, "LDA": 187.0, "HSE06": 208.0}, {"member": "n = 1 (Al28Sc16Ge3N48)", "r²SCAN+rVV10": 202.0, "r²SCAN": 204.0, "PBEsol": 179.0, "LDA": 185.0, "HSE06": 200.0}, {"member": "n = 2 (Al24Sc16Ge6N48)", "r²SCAN+rVV10": 209.0, "r²SCAN": 210.0, "PBEsol": 186.0, "LDA": 191.0, "HSE06": 208.0}, {"member": "n = 3 (Al20Sc16Ge9N48)", "r²SCAN+rVV10": 196.0, "r²SCAN": 190.0, "PBEsol": 175.0, "LDA": 188.0, "HSE06": 187.0}], "agreement": {"margin": 1.5, "all methods": {"on_each_member's_sign": {"agree": 4, "disagree": 0}, "on_each_pair's_order": {"agree": 3, "disagree": 2, "too_close_to_tell": 1}}, "r²SCAN against r²SCAN+rVV10": {"on_each_member's_sign": {"agree": 4, "disagree": 0}, "on_each_pair's_order": {"agree": 5, "disagree": 0, "too_close_to_tell": 1}, "mean_difference": 0.25, "mean_absolute_difference_as_percent_of_the_mean_size": 1.6, "mean_absolute_difference_in_changes_between_members_as_percent_of_their_mean_size": 67.4}, "PBEsol against r²SCAN+rVV10": {"on_each_member's_sign": {"agree": 4, "disagree": 0}, "on_each_pair's_order": {"agree": 5, "disagree": 0, "too_close_to_tell": 1}, "mean_difference": -22.8, "mean_absolute_difference_as_percent_of_the_mean_size": 11.2, "mean_absolute_difference_in_changes_between_members_as_percent_of_their_mean_size": 19.6}, "LDA against r²SCAN+rVV10": {"on_each_member's_sign": {"agree": 4, "disagree": 0}, "on_each_pair's_order": {"agree": 3, "disagree": 1, "too_close_to_tell": 2}, "mean_difference": -16.2, "mean_absolute_difference_as_percent_of_the_mean_size": 8.0, "mean_absolute_difference_in_changes_between_members_as_percent_of_their_mean_size": 93.5}, "HSE06 against r²SCAN+rVV10": {"on_each_member's_sign": {"agree": 4, "disagree": 0}, "on_each_pair's_order": {"agree": 5, "disagree": 0, "too_close_to_tell": 1}, "mean_difference": -3.25, "mean_absolute_difference_as_percent_of_the_mean_size": 1.6, "mean_absolute_difference_in_changes_between_members_as_percent_of_their_mean_size": 54.3}}}]}